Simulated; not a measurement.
{"formula": "KLaCdBr6", "space_group": "P-31c", "property": "orbital make-up of the electronic states", "method": {"name": "r²SCAN+rVV10, with Löwdin's projections of the states", "program": "our DFT code", "known_error": "In our tests on 61 crystals, our DFT code and VASP agreed within 0.05 eV on a centre and 1 point on a share nine times in ten, but another choice of orbitals often changes a share by 10 to 60% of itself, and typically moves a centre by 0.1 eV, or by 0.3 for an early metal's d and 0.7 for a metal's p."}, "notes": ["Our DFT code projects the states on free atoms' orbitals, made orthogonal by Löwdin's method, and our own script averages over energy, so counts and shares are approximate.", "A shell's centre is the mean energy of the middle 80% of its filled states, over all its element's atoms, and its marks are the means around their 10% and 90% points. Its count includes its share of the bonds, so a formally empty shell has one too.", "In our tests against measurement (in arXiv:1505.05245 and arXiv:2007.11150), r²SCAN put the d states of Zn and Cd 1.6 to 3.2 eV too high.", "Energies are from the valence-band top, and states are counted down to −12 eV, or −17 for K 3p, La 5d, Cd 4d and Br 4p. A shell may have gaps between its marks, so its centre is a mean and needn't be a level. Weight in a distant band can pull a mark far out, and the centre too.", "The shares of the highest filled and the lowest empty state are means over any states that are degenerate with them. Those within 0.3 eV can differ, since a flatter band nearby can outweigh that state.", "The rest of the states lies in shells that aren't named, such as most elements' outer s, or in no orbital, as between the atoms. At the lowest empty state it is so large that the named shells are a poor description. Most metals' empty p shells aren't projected on, so their neighbours' counts and shares take in part of that weight.", "The d shell of La is wide enough to take in part of the neighbours' states, so its weight in the filled states can be too high.", "The f shell of La is empty in the free atom, so its count is mixed in from other states, and its weight in the filled states depends much on the projection.", "r²SCAN puts the empty f levels of La too low, so their share of the lowest empty states can be too high.", "These states are calculated without spin–orbit coupling, which would split Br 4p.", "The remaining notes are on the crystal's structure and ground state.", "The gap of a halide in r²SCAN+rVV10 is typically 25 to 35% too narrow, by our tests."], "values": {"filled_shells": {"K 3p": {"electrons_per_atom": 6.0, "centre_eV": -11.52, "lower_mark_eV": -11.6, "upper_mark_eV": -11.5}, "La 5d": {"electrons_per_atom": 1.6, "centre_eV": null, "lower_mark_eV": null, "upper_mark_eV": -0.6}, "La 4f": {"electrons_per_atom": 0.2, "centre_eV": -0.54, "lower_mark_eV": -1.4, "upper_mark_eV": -0.1}, "Cd 4d": {"electrons_per_atom": 10.0, "centre_eV": -6.71, "lower_mark_eV": -6.8, "upper_mark_eV": -6.7}, "Br 4p": {"electrons_per_atom": 5.5, "centre_eV": -0.91, "lower_mark_eV": -2.1, "upper_mark_eV": -0.1}}, "shares_within_0.3_eV_of_the_valence_band_top_percent": {"Br 4p": 96, "Cd 4d": 2, "La 5d": 1, "La 4f": 1, "the rest": 1}, "shares_within_0.3_eV_of_the_conduction_band_bottom_percent": {"La 4f": 36, "La 5d": 21, "Br 4p": 7, "the rest": 37}, "shares_of_the_highest_filled_state_percent": {"Br 4p": 97, "Cd 4d": 1, "the rest": 1}, "shares_of_the_lowest_empty_state_percent": {"La 5d": 16, "La 4f": 10, "Br 4p": 9, "the rest": 65}}, "structure": {"cell": {"a": 7.365, "c": 13.72}, "sites": [["K", "2b", 0, 0, 0], ["La", "2c", "1/3", "2/3", 0.25], ["Cd", "2d", "2/3", "1/3", 0.25], ["Br", "12i", 0.0171, 0.374, 0.6302]], "relaxed_in": "r²SCAN+rVV10", "starting_structure": "a calculated one from the Alexandria database"}, "ground_state": {"method": "r²SCAN+rVV10", "program": "our DFT code", "energy_above_hull_meV_per_atom": 71, "magnetic_order": "none"}, "notes_on_the_results": {"notes": ["Part of La 5d lies far down, among the s bands, which pull its lower mark down to −13.0 eV, and can pull its centre too, which comes out at −2.60 eV, so neither is given as a value.", "The highest energy at which K 3p holds most of the states is −11.50 eV, and the next band begins 4.70 eV above that."]}, "run_times": {"this_property": ["Our DFT code, r²SCAN+rVV10 single point with density of states (18 atoms, 48 k-points, 324-point k-mesh for the density of states): 42 s on 16 vCPUs (Intel Xeon)."]}}